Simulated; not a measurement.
{"formula": "Pd2TiAl", "space_group": "P4/mmm", "property": "optical response and colour of a metal", "method": {"name": "r²SCAN", "program": "dft", "known_error": "In our tests on 21 metals, its reflectance near 633 nm missed the measured one by 4 percentage points in the median, but by 19 to 28 in copper, TiN and AuAl₂, and in an earlier test by 38 in VN."}, "notes": ["The spectrum is that of independent particles, without local fields or spin–orbit coupling. The free electrons' damping isn't calculated, but taken as 0.1 eV. The transitions between bands are smeared by 0.1 eV, and their lifetimes, which would smooth peaks and dips, are left out.", "A reflectance is a flat surface's at normal incidence, and the colour is that of its mirror reflection in daylight. They and ε are means over polarisations. The film is free-standing and has that mean ε, and the sunlight is AM1.5G. The sphere is far smaller than the wavelength, and a value for a range is a mean over photon energy.", "These are the figures of the magnetic order that is given, and can change much with that order. The plasma energy and colour can be far off if the moments are false.", "The lowest plasmon is taken as the first energy at which ε₁ rises through zero with an ε₂ under 2, or under 5 if that zero is sharp. The strongest peak of energy loss can lie far higher. Over 8 eV ε₁ often grazes zero, so the plasmon can be many eV wide, and another zero could have counted. Its energy hasn't been tested against measurement.", "The remaining notes are on the crystal's structure and ground state.", "r²SCAN can give a metal moments that are too large, or that the real one lacks, and can choose the wrong order."], "values": {"unscreened_plasma_energy_of_free_electrons_eV": 4.81, "least_unscreened_plasma_energy_over_polarisations_eV": 4.56, "polarisation_of_plasmon_and_onset": "none, as they are those of the mean ε", "lowest_plasmon_eV": 14.15, "interband_onset_eV": null, "reflectance_percent": {"450 nm": 42, "550 nm": 45, "633 nm": 52, "650 nm": 53}, "permittivity_at_633_nm": {"ε1": -2.8, "ε2": 13}, "interband_ε2": {"0.5 eV": 56, "0.75 eV": 43, "1 eV": 30, "1.25 eV": 24, "1.5 eV": 17, "2 eV": 13, "3 eV": 11, "5 eV": 8.1}, "plasmonic_quality_−ε1/ε2_at_633_nm": 0.21, "colour_CIELAB": {"L*": 73, "a*": 5, "b*": 4, "C*": 6}, "sunlight_absorbed_by_an_opaque_piece_percent": 42, "daylight_through_a_10_nm_film_percent": 36, "width_of_hyperbolic_range_eV": 0.0, "absorption_of_a_small_sphere_in_water_um2_per_um3": {"400 to 700 nm": 19, "700 to 1350 nm": 6.5}, "mean_interband_ε2_from_800_to_2500_nm": 32}, "structure": {"cell": {"a": 2.907, "c": 7.025}, "sites": [["Pd", "2g", 0, 0, 0.2735], ["Ti", "1c", 0.5, 0.5, 0], ["Al", "1d", 0.5, 0.5, 0.5]], "relaxed_in": "r²SCAN", "starting_structure": "a calculated one from the Alexandria database"}, "ground_state": {"method": "r²SCAN", "program": "dft", "energy_above_hull_meV_per_atom": 20, "magnetic_order": "antiferromagnetic"}, "notes_on_the_results": {"notes": ["The free electrons' plasma energy is 4.81 eV (4.9 across c and 4.6 along c). The mean ε₁ first rises through zero at 2.27 eV, but with an ε₂ of 11 that is too damped to count as a plasmon. The lowest zero that is sharp, or has little loss, is the plasmon at 14.15 eV.", "The mean ε₂ of the transitions between bands is already over 1 at 0.3 eV, the lowest energy that is looked at, so no onset is given. A clear window, in which it stays under 1 just above the plasmon, is looked for only where the plasmon lies under 5 eV.", "At 633 nm, depending on the polarisation, it reflects 50% across c and 57% along c, a contrast of 7 points.", "The absorption of a small sphere of it in water has no strong, clear peak between 0.5 and 5 eV, but rises to 61 μm² per μm³ by 5 eV. The sphere's plasmon needs ε₁ near −3.5 and a small ε₂.", "From 5.01 eV to 5.76 eV, ε₁ is negative for one polarisation and positive for another, and that is the widest of several such stretches. But to count as hyperbolic it has to be larger in size than ε₂ in both, and no such range is 0.05 eV wide. Within that stretch it comes nearest at 5.60 eV, where ε is −2.4 + 7.6i across c and 2.1 + 9.1i along c.", "The remaining notes are on the crystal's structure and ground state.", "The crystal lies 20 meV per atom above another structure of this formula, one from the Materials Project in space group Fm-3m."]}, "run_times": {"this_property": ["r²SCAN single point with independent-particle optics (8 atoms, 1,728 k-points, 432-point k-mesh for the optics, 120 bands, k·p interpolation between the k-points, spin-polarised): 56 s on 16 vCPUs (Intel Xeon)."]}}